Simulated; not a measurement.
{"formula": "Y2NiRh", "space_group": "P2_1/m", "property": "optical response and colour of a metal", "method": {"name": "r²SCAN", "program": "dft", "known_error": "In our tests on 21 metals, its reflectance near 633 nm missed the measured one by 4 percentage points in the median, but by 19 to 28 in copper, TiN and AuAl₂, and in an earlier test by 38 in VN."}, "notes": ["The spectrum is that of independent particles, without local fields or spin–orbit coupling. The free electrons' damping isn't calculated, but taken as 0.1 eV. The transitions between bands are smeared by 0.1 eV, and their lifetimes, which would smooth peaks and dips, are left out.", "A reflectance is a flat surface's at normal incidence, and the colour is that of its mirror reflection in daylight. They and ε are means over polarisations. The film is free-standing and has that mean ε, and the sunlight is AM1.5G. The sphere is far smaller than the wavelength, and a value for a range is a mean over photon energy.", "The lowest plasmon is taken as the first energy at which ε₁ rises through zero with an ε₂ under 2, or under 5 if that zero is sharp. The strongest peak of energy loss can lie far higher. Over 8 eV ε₁ often grazes zero, so the plasmon can be many eV wide, and another zero could have counted. Its energy hasn't been tested against measurement."], "structure": {"cell": {"a": 5.651, "b": 4.042, "c": 7.698, "beta": 109.95}, "sites": [["Y", "2e", 0.216, 0.25, 0.428], ["Y", "2e", 0.2167, 0.25, 0.9303], ["Ni", "2e", 0.6494, 0.25, 0.7889], ["Rh", "2e", 0.6513, 0.25, 0.2864]], "relaxed_in": "r²SCAN", "starting_structure": "a calculated one from the Alexandria database"}, "values": {"unscreened_plasma_energy_of_free_electrons_eV": 3.84, "least_unscreened_plasma_energy_over_polarisations_eV": 3.19, "polarisation_of_plasmon_and_onset": "in the direction in which the crystal conducts best", "lowest_plasmon_eV": 9.22, "interband_onset_eV": null, "reflectance_percent": {"450 nm": 55, "550 nm": 59, "633 nm": 60, "650 nm": 60}, "permittivity_at_633_nm": {"ε1": -3.6, "ε2": 26}, "interband_ε2": {"0.5 eV": 28, "0.75 eV": 16, "1 eV": 27, "1.25 eV": 30, "1.5 eV": 29, "2 eV": 24, "3 eV": 13, "5 eV": 5.2}, "plasmonic_quality_−ε1/ε2_at_633_nm": 0.14, "colour_CIELAB": {"L*": 81, "a*": 0, "b*": 3, "C*": 3}, "sunlight_absorbed_by_an_opaque_piece_percent": 42, "daylight_through_a_10_nm_film_percent": 21, "width_of_hyperbolic_range_eV": 0.0, "absorption_of_a_small_sphere_in_water_um2_per_um3": {"400 to 700 nm": 15, "700 to 1350 nm": 4.3}, "mean_interband_ε2_from_800_to_2500_nm": 25}, "ground_state": {"method": "r²SCAN", "program": "dft", "energy_above_hull_meV_per_atom": 10, "magnetic_order": "none"}, "notes_on_the_results": {"notes": ["The free electrons' plasma energy is 3.84 eV (4.1 along c, 4.1 along b and 3.2 perpendicular to the bc plane). The plasmon is given for light polarised in the direction in which the crystal conducts best. That polarisation's ε₁ first rises through zero at 0.82 eV, but with an ε₂ of 13 that is too damped to count as a plasmon. The lowest zero that is sharp, or has little loss, is the plasmon at 9.22 eV.", "Up to 8 eV, the mean ε₂ of the transitions between bands has a local peak of 31 at 1.2 eV. For light polarised in the direction in which the crystal conducts best, the ε₂ of the transitions between bands is already over 1 at 0.3 eV, the lowest energy that is looked at, so no onset is given. A clear window, in which it stays under 1 just above the plasmon, is looked for only where the plasmon lies under 5 eV.", "At 633 nm, by axis, ε is −9.1 + 29i along b, −1.9 + 24i at 12° from c and 0.31 + 24i at 32° from a. Depending on the polarisation, the reflectance runs from 57 to 66%, a contrast of 9 points.", "The absorption of a small sphere of it in water has no strong, clear peak between 0.5 and 5 eV, but rises to 98 μm² per μm³ by 5 eV. The sphere's plasmon needs ε₁ near −3.5 and a small ε₂.", "From 1.71 eV to 1.98 eV, ε₁ is negative for one polarisation and positive for another, and that is the widest of several such stretches. But to count as hyperbolic it has to be larger in size than ε₂ in both, and no such range is 0.05 eV wide. Within that stretch it comes nearest at 1.81 eV, where ε is −4.8 + 35i along b and 3.6 + 26i nearly perpendicular to the bc plane."]}, "run_times": {"this_property": ["r²SCAN single point with independent-particle optics (8 atoms, 336 k-points, 168-point k-mesh for the optics, 148 bands, k·p interpolation between the k-points): 2.0 min on 4 vCPUs (AMD EPYC)."]}}